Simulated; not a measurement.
{"formula": "Rb3Mn2PaO8", "space_group": "C2", "property": "orbital make-up of the electronic states", "method": {"name": "r²SCAN+U (U = 1.7 eV on Mn), with Löwdin's projections of the states", "program": "our DFT code", "known_error": "In our tests on eleven compounds of Cr to Ni, VASP's U, which acts on other orbitals than our DFT code's, gave the d states 1 to 9 points more of the valence edge, in one made the lowest empty state another band's, and moved the d states' centre up by up to 0.4 eV and the anion's p down by up to 0.6 in the five where those were compared, while another choice of orbitals often changes a share by 10 to 60% of itself."}, "notes": ["Our DFT code projects the states on free atoms' orbitals, made orthogonal by Löwdin's method, and our own script averages over energy, so counts and shares are approximate.", "A shell's centre is the mean energy of the middle 80% of its filled states, over all its element's atoms, and its marks are the means around their 10% and 90% points. Its count includes its share of the bonds, so a formally empty shell has one too.", "What a shell has below the lowest energy that is counted, as in the 2s bands of N, O and F, is left out, so its count can be short.", "Energies are from the valence-band top, and states are counted down to −12 eV, or −17 for Rb 4p. A shell may have gaps between its marks, so its centre is a mean and needn't be a level. Weight in a distant band can pull a mark far out, and the centre too.", "The U lowers the filled states of the shell that it acts on and raises the empty ones, so these figures depend on its size.", "In reality the 5f states of Pa are much changed by spin–orbit coupling and by correlation, which are left out, so their figures are only a rough guide.", "The shares of the highest filled and the lowest empty state are means over any states that are degenerate with them. Those within 0.3 eV can differ, since a flatter band nearby can outweigh that state.", "The rest of the states lies in shells that aren't named, such as most elements' outer s, or in no orbital, as between the atoms. Most metals' empty p shells aren't projected on, so their neighbours' counts and shares take in part of that weight.", "The d shell of Pa is wide enough to take in part of the neighbours' states, so its weight in the filled states can be too high.", "These states are calculated without spin–orbit coupling, which would split Rb 4p.", "The remaining notes are on the crystal's structure and ground state.", "Few compounds of Pa have been made, so a missing competing phase is likelier than usual.", "In our tests on oxides, the gap in r²SCAN with a U missed measured ones by 0.5 eV on average, and was about as often too wide as too narrow.", "r²SCAN+U can choose the wrong magnetic order, or give one to a crystal that really has none.", "With a U, an order of the d orbitals can distort a crystal far more than it really does."], "caution": "The crystal's structure or ground state is in some doubt; see the notes after the results.", "values": {"filled_shells": {"Rb 4p": {"electrons_per_atom": 6.0, "centre_eV": -10.37, "lower_mark_eV": -10.5, "upper_mark_eV": -10.2}, "Mn 3d": {"electrons_per_atom": 4.9, "centre_eV": -4.23, "lower_mark_eV": -5.9, "upper_mark_eV": -0.9}, "Pa 6d": {"electrons_per_atom": 1.7, "centre_eV": -4.3, "lower_mark_eV": -6.8, "upper_mark_eV": -2.5}, "Pa 5f": {"electrons_per_atom": 1.5, "centre_eV": -3.16, "lower_mark_eV": -4.5, "upper_mark_eV": -1.3}, "O 2p": {"electrons_per_atom": 4.9, "centre_eV": -3.31, "lower_mark_eV": -5.3, "upper_mark_eV": -1.6}}, "shares_within_0.3_eV_of_the_valence_band_top_percent": {"O 2p": 54, "Mn 3d": 35, "Pa 5f": 5, "Pa 6d": 1, "the rest": 5}, "shares_within_0.3_eV_of_the_conduction_band_bottom_percent": {"Mn 3d": 46, "O 2p": 39, "Pa 5f": 8, "Pa 6d": 1, "the rest": 6}, "shares_of_the_highest_filled_state_percent": {"O 2p": 55, "Mn 3d": 33, "Pa 5f": 6, "Pa 6d": 1, "the rest": 5}, "shares_of_the_lowest_empty_state_percent": {"Mn 3d": 42, "O 2p": 35, "Pa 5f": 17, "the rest": 6}, "other_spins_edge_below_the_valence_band_top_eV": 1.65, "other_spins_edge_above_the_conduction_band_bottom_eV": 1.39, "top_and_bottom_have_opposite_spins": false}, "structure": {"cell": {"a": 10.337, "b": 6.048, "c": 7.894, "beta": 91.54}, "sites": [["Rb", "2a", 0, 0, 0], ["Rb", "4c", 0.165, 0.466, 0.292], ["Mn", "4c", 0.1686, 0.4579, 0.746], ["Pa", "2b", 0, 0.9625, 0.5], ["O", "4c", 0.0825, 0.2071, 0.6616], ["O", "4c", 0.0909, 0.7066, 0.6605], ["O", "4c", 0.1606, 0.3949, 0.9493], ["O", "4c", 0.1733, 0.9722, 0.3439]], "relaxed_in": "r²SCAN+U (U = 1.7 eV on Mn)", "starting_structure": "a calculated one from the Alexandria database"}, "ground_state": {"method": "r²SCAN+U", "program": "our DFT code", "energy_above_hull_meV_per_atom": 157, "magnetic_order": "ferromagnetic", "kind_of_order_is_decided_in_this_method": false}, "notes_on_the_results": {"notes": ["The highest energy at which Rb 4p holds most of the states is −10.18 eV, and the next band begins 4.05 eV above that.", "The remaining notes are on the crystal's structure and ground state.", "The crystal's relaxation began in space group P-3m1 with 14 atoms in the primitive cell, and didn't keep that symmetry.", "The magnetic order is undecided, since the lowest states are too close to rank with confidence.", "The electrons with a U may settle in several states, and this is the lowest that a search found in this cell."]}, "run_times": {"this_property": ["Our DFT code, r²SCAN+U single point with density of states (14 atoms, 144 k-points, 847-point k-mesh for the density of states, spin-polarised): 3.1 min on 16 vCPUs (Intel Xeon)."]}}